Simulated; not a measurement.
{"material": "GaN with Dy on 25% of the cation sites, stress-free", "wanted": "its permittivity, stiffness and piezoelectric constants", "series": ["GaN with 12 X on cation sites, in a cell of 48 formula units, stress-free: the element X changes", "GaN with n Dy on cation sites, in a cell of 48 formula units, stress-free: the number n changes"], "method": "Plane-wave PAW DFT in our DFT code, at 0 K, in a neutral periodic cell of 48 formula units, Ga36Dy12N48, with a smooth cutoff centred at 570 eV (510 in HSE06). Structures were searched with the learned potential PET-MAD, and relaxed on the forces of r²SCAN+rVV10. The cations are in one fixed quasi-random arrangement. The cell's a and c are relaxed, and it keeps its hexagonal shape. The 4f shell of Dy is held in the core. Values in r²SCAN, PBEsol, LDA and HSE06 are each relaxed again in that functional, on its own lattice. Gaps are between the last filled and the first empty level on four k-points that include Γ, after a search for lower electronic states. Optical permittivities and Born charges are by perturbation theory, on k-points that our DFT code refines. The ions' harmonic response, the stiffness and the Berry phases are by finite differences on a shifted 2×2×2 k-mesh, and in HSE06 on those four points.", "definitions": "Permittivities are relative and at fixed strain, stiffnesses are at fixed field, and piezoelectric constants are the proper ones. All are those of one domain, with no part from moving walls, hopping defects or a change of phase. Axis 3 is c, from a cation to the anion that it bonds along c, and the tensors are averaged about it. d33f = e33/C33 and e31f = e31 − e33·C13/C33 are a clamped film's, kt² = e33²/(e33² + ε₀·ε33·C33), and the sound speed is the longitudinal one at open circuit. The effective polar frequency is that at which one vibration with all the Born charges' strength would give the ions' part of the permittivity. The shifts are means along axis 3, for a field or a strain along it, and linearity is tested only there. Coordinations are Hoppe's effective ones.", "known_errors": ["Mean errors of r²SCAN+rVV10 against measurements at room temperature, with marks that were set beforehand: undoped wurtzites' stiffness, 5% on 15 values (mark 10%); undoped wurtzites' piezoelectric constants, 17% on 6 values (mark 20%); undoped wurtzites' static permittivity, 8% on 5 values (mark 15%); d33 in wurtzite alloys other than AlScN, 57% on 4 values (mark 30%), which misses; their gain in d33, 37% on 6 changes with doping (mark 50%); wurtzites' optical permittivity, 12% on 11 values (mark 10%) and 37% on 5 changes with doping (mark 50%), which misses.", "For GaN alone, the sizes were off by these amounts: static permittivity +0 to +1% (2 values); stiffness −2 to +5% (5 values); optical permittivity +1% (1 value).", "Most alloys' measured values are films' or resonators', and laboratories differ by up to about half, so that error may not all be the method's. Strained films, GaN's piezoelectric constants and hosts other than AlN, GaN and ZnO weren't checked against measurements.", "Against denser k-meshes, in three alloys, the semilocal permittivities, stiffnesses and e33 moved by 0.2% at most, and the shears' e by under 2%.", "In 8 polar cells VASP, along our DFT code's patterns of shifts, differed on average by 12.6% in the ions' part of ε33, 1.2% in e33 and 0.3% in C33.", "In 12 nitride alloys, the standard deviation between two or three quasi-random arrangements was 0 to 8% in e33, 1 to 12% in d33f and 0 to 5% in ε33."], "phases": {"wurtzite": {"static_permittivity_33": {"r²SCAN+rVV10": 13.36, "r²SCAN": 13.46, "PBEsol": 14.1, "LDA": 13.65, "HSE06": 13.07}, "static_permittivity_11": {"r²SCAN+rVV10": 11.03, "r²SCAN": 11.1, "PBEsol": 11.6, "LDA": 11.25, "HSE06": 10.65}, "optical_permittivity_33": {"r²SCAN+rVV10": 6.03, "r²SCAN": 6.01, "PBEsol": 6.6, "LDA": 6.45, "HSE06": 5.62}, "optical_permittivity_11": {"r²SCAN+rVV10": 5.96, "r²SCAN": 5.94, "PBEsol": 6.49, "LDA": 6.37, "HSE06": 5.55}, "e33_C_per_m2": {"r²SCAN+rVV10": 1.52, "r²SCAN": 1.44, "PBEsol": 1.53, "LDA": 1.61, "HSE06": 1.48}, "e31_C_per_m2": {"r²SCAN+rVV10": -0.61, "r²SCAN": -0.57, "PBEsol": -0.59, "LDA": -0.64, "HSE06": -0.58}, "e15_C_per_m2": {"r²SCAN+rVV10": -0.34, "r²SCAN": -0.31, "PBEsol": -0.32, "LDA": -0.34, "HSE06": -0.31}, "d33_pm_per_V": {"r²SCAN+rVV10": 10.2, "r²SCAN": 9.5, "PBEsol": 11.0, "LDA": 11.1, "HSE06": 9.7}, "d31_pm_per_V": {"r²SCAN+rVV10": -4.6, "r²SCAN": -4.3, "PBEsol": -4.9, "LDA": -5.0, "HSE06": -4.3}, "d15_pm_per_V": {"r²SCAN+rVV10": -4.9, "r²SCAN": -4.4, "PBEsol": -4.8, "LDA": -5.0, "HSE06": -4.3}, "d33f_pm_per_V": {"r²SCAN+rVV10": 5.98, "r²SCAN": 5.72, "PBEsol": 6.41, "LDA": 6.34, "HSE06": 5.86}, "e31f_C_per_m2": {"r²SCAN+rVV10": -1.31, "r²SCAN": -1.22, "PBEsol": -1.31, "LDA": -1.4, "HSE06": -1.24}, "thickness_coupling_kt2_percent": {"r²SCAN+rVV10": 7.1, "r²SCAN": 6.5, "PBEsol": 7.3, "LDA": 7.8, "HSE06": 7.0}, "C33_GPa": {"r²SCAN+rVV10": 254, "r²SCAN": 252, "PBEsol": 238, "LDA": 253, "HSE06": 253}, "C11_GPa": {"r²SCAN+rVV10": 261, "r²SCAN": 259, "PBEsol": 249, "LDA": 264, "HSE06": 264}, "C12_GPa": {"r²SCAN+rVV10": 131, "r²SCAN": 126, "PBEsol": 124, "LDA": 134, "HSE06": 126}, "C13_GPa": {"r²SCAN+rVV10": 116, "r²SCAN": 113, "PBEsol": 112, "LDA": 121, "HSE06": 113}, "C44_GPa": {"r²SCAN+rVV10": 69, "r²SCAN": 70, "PBEsol": 66, "LDA": 68, "HSE06": 73}, "sound_speed_along_c_km_per_s": {"r²SCAN+rVV10": 6.27, "r²SCAN": 6.24, "PBEsol": 6.08, "LDA": 6.2, "HSE06": 6.28}, "gap_eV": {"r²SCAN+rVV10": 2.21, "r²SCAN": 2.22, "PBEsol": 1.78, "LDA": 1.96, "HSE06": 3.0}, "lattice_constants_A": {"r²SCAN+rVV10": [3.339, 5.281], "r²SCAN": [3.347, 5.296], "PBEsol": [3.341, 5.281], "LDA": [3.309, 5.233], "HSE06": [3.349, 5.29]}, "what_explains_them_in_r²SCAN+rVV10": {"c_over_a": 1.582, "mean_u": 0.3852, "least_and_most_buckling_of_a_column_A": [0.29, 0.73], "volume_per_cation_site_A3": 25.49, "density_g_per_cm3": 6.966, "by_element": {"Ga": {"coordination": 4.0, "bond_A": 1.965, "bader_charge_e": 1.63, "born_charge_11_33_e": [2.71, 2.78], "shift_against_N_pm_per_MV_per_cm": 0.28, "shift_against_N_pm_per_percent_of_strain": 0.75}, "Dy": {"coordination": 4.0, "bond_A": 2.231, "bader_charge_e": 1.9, "born_charge_11_33_e": [3.1, 3.42], "shift_against_N_pm_per_MV_per_cm": 0.52, "shift_against_N_pm_per_percent_of_strain": 2.63}, "N": {"coordination": 3.7, "bond_A": 1.998, "bader_charge_e": -1.7, "born_charge_11_33_e": [-2.8, -2.94]}}, "largest_shear_stress_that_the_held_shape_leaves_GPa": 1.1, "effective_polar_frequency_11_33_per_cm": [500, 436], "ions'_part_of_the_permittivity_33": {"linear": 7.33, "between fields of ±1 MV/cm": 7.33}, "with_the_ions_clamped": {"e33_C_per_m2": -0.85, "C33_GPa": 366}, "ions'_part_of_e33_C_per_m2": {"linear": 2.37, "between strains of ±0.5%": 2.37}}}}, "changes": {"from": "GaN, stress-free", "the wurtzite phase's static permittivity along c": {"r²SCAN+rVV10": 2.82, "r²SCAN": 2.83, "PBEsol": 2.91, "LDA": 2.95, "HSE06": 2.79, "methods_agree_on_the_sign": "yes"}, "the wurtzite phase's e33, in C/m²": {"r²SCAN+rVV10": 0.73, "r²SCAN": 0.71, "PBEsol": 0.78, "LDA": 0.8, "HSE06": 0.71, "methods_agree_on_the_sign": "yes"}, "the wurtzite phase's d33 with its plane clamped, in pm/V": {"r²SCAN+rVV10": 4.02, "r²SCAN": 3.9, "PBEsol": 4.45, "LDA": 4.36, "HSE06": 3.94, "methods_agree_on_the_sign": "yes"}, "the wurtzite phase's thickness coupling kt², in %": {"r²SCAN+rVV10": 5.5, "r²SCAN": 5.1, "PBEsol": 5.8, "LDA": 6.1, "HSE06": 5.4, "methods_agree_on_the_sign": "yes"}, "the wurtzite phase's C33, in GPa": {"r²SCAN+rVV10": -150, "r²SCAN": -147, "PBEsol": -144, "LDA": -156, "HSE06": -148, "methods_agree_on_the_sign": "yes"}}, "r²SCAN+rVV10_structure_of_the_wurtzite_phase": {"cell_A": [[10.016, 0.0, 0.0], [0.0, 11.565, 0.0], [0.0, 0.0, 10.561]], "fractional_positions": {"Ga": "0.0003 0.0069 0.9973; 0.1601 0.2525 0.0023; 0.9973 0.1624 0.2503; 0.1606 0.4115 0.2445; 0.9902 0.0022 0.5026; 0.1452 0.2554 0.5001; 0.9912 0.1705 0.7508; 0.1542 0.4160 0.7529; 0.9987 0.4979 0.9953; 0.0037 0.6734 0.2552; 0.1515 0.9221 0.2618; 0.9907 0.4976 0.5046; 0.1509 0.7542 0.5067; 0.9856 0.6626 0.7436; 0.1553 0.9202 0.7455; 0.3271 0.1774 0.2682; 0.5068 0.4064 0.2625; 0.5131 0.2469 0.4989; 0.3318 0.4956 0.0088; 0.5015 0.7477 0.9944; 0.5121 0.9240 0.2607; 0.5147 0.7500 0.5073; 0.5076 0.9108 0.7436; 0.8369 0.2467 0.9969; 0.6727 0.1586 0.2628; 0.6786 0.9954 0.5050; 0.8335 0.2494 0.5064; 0.6783 0.1619 0.7446; 0.8400 0.4171 0.7537; 0.6656 0.5034 0.9972; 0.8367 0.7460 0.9955; 0.8416 0.9202 0.2539; 0.6812 0.5024 0.5085; 0.8341 0.7506 0.5028; 0.6812 0.6723 0.7526; 0.8442 0.9142 0.7462", "Dy": "0.1404 0.7528 0.9927; 0.3320 0.9984 0.0165; 0.5079 0.2589 0.0123; 0.3338 0.9940 0.4784; 0.3224 0.1625 0.7364; 0.5095 0.4167 0.7361; 0.3323 0.6735 0.2416; 0.3225 0.4922 0.4808; 0.3310 0.6720 0.7434; 0.6788 0.9907 0.9925; 0.8430 0.4118 0.2439; 0.6713 0.6738 0.2416", "N": "0.0000 0.0046 0.1871; 0.1593 0.2473 0.1913; 0.9922 0.1631 0.4378; 0.1305 0.4077 0.4263; 0.9966 0.0087 0.6875; 0.1365 0.2608 0.6838; 0.9990 0.1697 0.9387; 0.1636 0.4164 0.9426; 0.0226 0.5176 0.1783; 0.1519 0.7677 0.2012; 0.9949 0.6621 0.4425; 0.1366 0.9106 0.4432; 0.9978 0.5006 0.6906; 0.1376 0.7582 0.6947; 0.9715 0.6476 0.9245; 0.1537 0.9335 0.9280; 0.3307 0.0062 0.2378; 0.5033 0.2407 0.2239; 0.3260 0.1932 0.4558; 0.5259 0.4114 0.4514; 0.3326 0.9736 0.6918; 0.5191 0.2323 0.6822; 0.3222 0.1783 0.9473; 0.4984 0.4372 0.9429; 0.3361 0.4756 0.2042; 0.5010 0.7784 0.1759; 0.3316 0.6884 0.4630; 0.5298 0.9059 0.4419; 0.3118 0.4889 0.6873; 0.5263 0.7514 0.6891; 0.3356 0.6601 0.9669; 0.4980 0.9005 0.9247; 0.6732 0.0003 0.2051; 0.8317 0.2286 0.1833; 0.6751 0.1600 0.4477; 0.8323 0.4129 0.4545; 0.6768 0.9960 0.6943; 0.8331 0.2531 0.6916; 0.6832 0.1714 0.9269; 0.8327 0.4130 0.9469; 0.6517 0.4898 0.1816; 0.8561 0.7627 0.1810; 0.6732 0.6629 0.4514; 0.8363 0.9134 0.4409; 0.6948 0.5140 0.6934; 0.8357 0.7548 0.6868; 0.6697 0.6687 0.9458; 0.8620 0.9024 0.9299"}}, "run_times": ["one phase's search with PET-MAD, and its r²SCAN+rVV10 relaxations in our DFT code, 2 runs (96 atoms): 132 to 170 s each on 8 vCPUs (Intel Xeon).", "r²SCAN+rVV10 relaxations and responses to fields and strains, for 1 phase, in our DFT code (96 atoms): 5,742 s on 16 vCPUs (Intel Xeon 6975P-C).", "the phases relaxed again in r²SCAN, in our DFT code, with steps from PET-MAD (96 atoms): 56 s on 8 vCPUs (AMD EPYC).", "r²SCAN relaxations and responses to fields and strains, for 1 phase, in our DFT code (96 atoms): 5,051 s on 16 vCPUs (Intel Xeon 6975P-C).", "the phases relaxed again in PBEsol, in our DFT code, with steps from PET-MAD (96 atoms): 32 s on 8 vCPUs (AMD EPYC).", "PBEsol relaxations and responses to fields and strains, for 1 phase, in our DFT code (96 atoms): 4,478 s on 16 vCPUs (AMD EPYC).", "the phases relaxed again in LDA, in our DFT code, with steps from PET-MAD (96 atoms): 94 s on 8 vCPUs (Intel Xeon).", "LDA relaxations and responses to fields and strains, for 1 phase, in our DFT code (96 atoms): 5,319 s on 16 vCPUs (AMD EPYC 9755).", "HSE06 relaxations and responses to fields and strains, for 1 phase, in our DFT code (96 atoms): 15,797 s on 16 vCPUs (Intel Xeon 6975P-C)."]}